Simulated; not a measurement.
{"material": "Fm-3m ThP(100) on Im-3m Cr(100)", "family": "joints between two conductors", "design": {"substrate": "Cr", "film": "ThP", "fit": 1}, "method": "One abrupt interface between two stoichiometric slabs in vacuum, at 0 K, with the film strained to the substrate. Indices are on the axes of each space group's standard setting. Each crystal was relaxed beforehand in r²SCAN+rVV10 in VASP. The learned potential PET-MAD ranked its faces and endings, and with D3 chose the arrangement, and but for magnetic metals and some other magnets set the film's thinning and inner displacements and each slab's far face, which DFT holds as they are. r²SCAN+rVV10 in our DFT code (PAW, 480 eV, dipole correction) relaxed up to 6 Å on each side of the interface, and the same atoms of each slab alone, for up to three pairs of endings. The values are those of the pair with the highest work of separation less the cost of its two cuts, which is the potential's less what the bare slabs gain in DFT.", "check_against_measurements": {"summary": "The works were compared with published values for 30 pairs. The 6 pairs of solid elements, whose values rest on estimated surface energies, were 0.27 J/m² off (root mean square), but the 24 of a metal on a carbide, nitride or boride, mostly measured as liquid drops and then raised by 28% (the median by which the solid metals' calculated surface energies exceed their liquids' measured surface tensions), were 1.3 J/m² too high on average, and their differences hardly beat predicting none (1.15 against 1.26 J/m²). The work functions of 41 faces, nearly all of elements, were 0.31 eV off, and 0.11 eV too low on average. Works between other compounds, and the distance, are unchecked. About a fifth of the library was added after this comparison: most of its magnets, ordered alloys and semimetals, every crystal of over 24 atoms, and those with Pr, Nd or a noble gas.", "properties": {"work of separation": {"bar": "missed, with an error in a change of 1.18 J/m², against a bar of 0.45 and 1.44 for predicting no change", "least_change_taken_as_resolved": "1.45 J/m²"}, "contact potential": {"bar": "missed, with an error in a change of 0.41 eV, against a bar of 0.30 and 0.82 for predicting no change", "least_change_taken_as_resolved": "0.45 eV"}}}, "warnings": ["r²SCAN makes chromium's moments several times too large, and its real order is a spin-density wave, so these values needn't be real chromium's.", "Chromium's calculated lattice constant is 2.3% over the measured one, so the strains aren't real chromium's.", "Nothing tests how far the two crystals would react in time, or whether this interface could be grown. Other faces, endings or oxygen contents can give very different values."], "substrate": {"formula": "Cr", "space_group": "Im-3m", "lattice_lengths_A": [2.951, 2.951, 2.951], "face": "(100)", "cells_in_the_ending": 1, "outer_planes_before_relaxing": "Cr, Cr at 1.5 Å, Cr at 3.0 Å", "space_group_note": "The group is that without the spins. The cell was relaxed in a magnetic order of lower symmetry.", "bare_work_function_eV": 3.84}, "film": {"formula": "ThP", "space_group": "Fm-3m", "lattice_lengths_A": [5.854, 5.854, 5.854], "face": "(100)", "cells_in_the_ending": 1, "outer_planes_before_relaxing": "ThP, ThP at 2.9 Å", "on_the_relaxed_bare_face": "each element's outermost atom lies at a depth of 0.0 Å for P and 0.2 Å for Th", "note": "The lattice lengths are the unstrained crystal's, and the bare levels the strained film's.", "bare_work_function_eV": 2.92}, "fit": "1 cell of ThP(100) on 2 of Cr(100), with [01-1] along [011], in 17.4 Å² and 24 atoms; the film is strained by +0.8% and +0.8% in the plane and +0.0% along its normal", "values": {"work_of_separation_J_per_m2": 2.27, "shortest_distance_across_A": 2.49, "contact_potential_eV": -0.93}, "standard_errors": {}, "definitions": {"work_of_separation_J_per_m2": "The energy to part the interface into two relaxed slabs, with the film still strained.", "shortest_distance_across_A": "The shortest distance between an atom of the substrate and one of the film.", "contact_potential_eV": "The film's work function less the substrate's, on the bare faces that join."}, "search": ["the learned potential PET-MAD, with D3's dispersion, relaxed 32 placings, and has a work of separation of 3.73 J/m² for this one", "Cr ends, before relaxing and in one cell of its face, in Cr, Cr at 1.5 Å, Cr at 3.0 Å", "ThP ends, before relaxing and in one cell of its face, in ThP, ThP at 2.9 Å", "the potential has no spin, and was given V in place of Cr", "in the search, magnetic Cr kept its bulk's structure throughout"], "other_endings": [], "bonding": "shortest distance across 2.49 Å (P–Cr, the film's atom first); contacts within 1.17 times their covalent radii and 0.7 Å of both atoms' shortest: P–Cr 28.7 per nm² at 2.49–2.80 Å, Th–Cr 28.7 per nm² at 3.02–3.63 Å", "magnetism": ["bulk Cr is antiferromagnetic, with 2.7 µB on Cr, which came lowest from 3 collinear starts in VASP's r²SCAN before it was relaxed, by 293 meV for each magnetic atom; longer and non-collinear orders weren't tried, and the real crystal's may differ", "in our DFT code's spheres, which differ from VASP's, its magnetic atoms nearest the interface have 2.1 µB on Cr, against 3.3 µB on Cr at the bare face; inside the slab they have 2.5 µB on Cr", "Cr's cells are counted as magnetic ones, and its slab's moments needn't cancel", "with spins started as in the bulk, the joined cell has −2.7 µB, and its parts 0.0"], "moments_of_the_structures_atoms_bohr_magnetons": [-3.28, 2.65, -2.46, 2.51, -2.47, 2.44, -2.41, 2.09, -3.28, 2.65, -2.46, 2.51, -2.47, 2.44, -2.25, 2.09, -0.02, 0.0, -0.0, -0.01, -0.02, -0.01, -0.1, -0.06], "structure": {"cell_A": [[2.951, 2.951, 0.0], [-2.951, 2.951, 0.0], [0.0, 0.0, 34.56]], "symbols": "Cr Cr Cr Cr Cr Cr Cr Cr Cr Cr Cr Cr Cr Cr Cr Cr Th P Th P Th P Th P", "substrate_atoms": 16, "positions_from_the_learned_potential_A": [[1.48, 1.48, 6.67], [0.0, 0.0, 8.15], [1.48, 1.48, 9.63], [0.0, 0.0, 11.1], [1.48, 1.48, 12.58], [0.0, 0.0, 14.05], [1.48, 1.48, 15.53], [0.0, 0.0, 17.0], [1.48, 4.43, 6.67], [0.0, 2.95, 8.15], [1.48, 4.43, 9.63], [0.0, 2.95, 11.1], [1.48, 4.43, 12.58], [0.0, 2.95, 14.05], [1.48, 4.43, 15.53], [0.0, 2.95, 17.0], [-1.47, 1.48, 27.67], [1.48, 1.48, 27.89], [1.48, 1.49, 24.9], [-1.48, 1.49, 24.91], [-1.47, 1.48, 21.98], [1.48, 1.48, 22.06], [-1.48, 4.42, 19.25], [1.48, 4.43, 18.31]], "relaxed_positions_A": [[1.48, 1.48, 6.67], [0.0, 0.0, 8.15], [1.48, 1.48, 9.63], [0.0, 0.0, 11.1], [1.48, 1.47, 12.58], [-0.0, -0.0, 14.06], [1.48, 1.47, 15.53], [-0.0, -0.0, 16.97], [1.48, 4.43, 6.67], [0.0, 2.95, 8.15], [1.48, 4.43, 9.63], [0.0, 2.95, 11.1], [1.48, 4.43, 12.58], [-0.0, 2.95, 14.06], [1.48, 4.42, 15.53], [-0.0, 2.95, 16.97], [-1.48, 1.47, 27.68], [1.48, 1.48, 27.9], [1.48, 1.48, 24.91], [-1.48, 1.48, 24.92], [-1.48, 1.48, 22.08], [1.48, 1.48, 22.03], [-1.48, 4.42, 19.15], [1.48, 4.42, 18.32]], "largest_force_eV_per_A": 0.055}, "run_times": ["structure search with the learned potential PET-MAD and D3 (24 atoms): 68 s on 16 vCPUs (Intel Xeon).", "r²SCAN+rVV10 relaxation of a slab in our DFT code, 3 runs (8 to 24 atoms): 14 to 150 s each on 16 vCPUs (AMD EPYC, Intel Xeon).", "r²SCAN+rVV10 single point of a slab in our DFT code, 3 runs (8 to 24 atoms): 11 to 61 s each on 16 vCPUs (AMD EPYC, Intel Xeon)."]}